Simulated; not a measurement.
{"formula": "SrCa3Rh8", "space_group": "R3m", "property": "Bader charges", "method": {"name": "r²SCAN, with Bader's analysis of the density", "program": "our DFT code", "known_error": "In our tests on over 100 crystals, our DFT code's and VASP's mean charges of an element differed by 0.01 e in the median, and by about 0.3 e at most, in perchlorates, where our DFT code's match a calculation with all the electrons."}, "notes": ["A Bader charge is not an oxidation state: in a salt it's usually smaller, and in an alloy it also counts how the atoms share the space.", "Our own script averages the atoms' charges, and gives any maximum of the density on a bond between two like atoms of a non-metal or metalloid to those atoms.", "Electrons between the atoms, as in an electride, count as an atom's unless the density has a maximum there."], "caution": "The crystal's structure or ground state is in some doubt; see the notes after the results.", "structure": {"cell": {"a": 5.343, "c": 26.126}, "sites": [["Sr", "3a", 0, 0, 0], ["Ca", "3a", 0, 0, 0.1258], ["Ca", "3a", 0, 0, 0.5002], ["Ca", "3a", 0, 0, 0.6245], ["Rh", "3a", 0, 0, 0.3125], ["Rh", "3a", 0, 0, 0.8128], ["Rh", "9b", 0.1658, 0.8342, 0.3974], ["Rh", "9b", 0.1679, 0.8321, 0.8947]], "relaxed_in": "r²SCAN", "starting_structure": "a calculated one from the Alexandria database"}, "values": {"mean_charges_e": {"Sr": 1.27, "Ca": 1.34, "Rh": -0.66}, "mean_basin_volumes_Å3": {"Sr": 16.3, "Ca": 12.7, "Rh": 20.1}}, "ground_state": {"method": "r²SCAN", "program": "our DFT code", "energy_above_hull_meV_per_atom": 12, "magnetic_order": "ferromagnetic", "kind_of_order_is_decided_in_this_method": false}, "notes_on_the_results": {"notes": ["The remaining notes are on the crystal's structure and ground state.", "The magnetic order is undecided, since the lowest states are too close to rank with confidence. DFT often gives a metal weak moments that the real one lacks, so this one's may not be real."]}, "run_times": {"this_property": ["Our DFT code, r²SCAN single point with Bader charges (24 atoms, 250 k-points, spin-polarised): 5.7 min on 16 vCPUs (AMD EPYC)."]}}